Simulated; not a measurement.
{"formula": "Pb4ZrTi3O12", "space_group": "I4mm", "property": "point defect", "of": {"defect": "Ti on Zr's site"}, "method": {"name": "DD-RSH-CAM supercell at one k-point, with the atoms held where r²SCAN left them after a search in PBEsol, and corrected for its size", "program": "VASP 6.6.1, with our DFT code for the band gap and the permittivities, and pydefect 0.10.1 for the correction", "known_error": "This sort of defect wasn't checked systematically, but donors' levels deeper than 0.1 eV were 0.4 eV from measured ones on average, and anion vacancies' 0.2 eV."}, "notes": ["Charges from +4 to −2 were calculated, in a supercell of 80 atoms whose images lie 11.1 Å apart. There, at one mean-value k-point, away from Γ, VASP relaxed 21 defect structures with PBEsol, and then, with r²SCAN, the best at each charge that the defect held. A relaxation stops, often at its first step in the second functional, once it is predicted to gain under 4 meV more in the first or 8 meV in the second, and that gain is counted. One that runs out of steps may have up to 50 meV left. The size correction (after Kumagai and Oba) uses a static permittivity of 20 to 99 by axis.", "Where Ti has a partly filled d or f shell, its levels are less sure, since its structures and spins are r²SCAN's, and a hybrid too can misplace such a shell.", "An electron that might trap itself beside it wasn't sought. This Ti has no valence electron left to give once the defect's charge is 0, so at +4 the further holes are on the host's atoms, some of which may have formed a new bond. Only the nearest neighbours are listed, so longer bonds may be left out.", "The remaining notes are on the crystal's structure and ground state.", "The gap in r²SCAN is typically 20 to 30% too narrow, by our tests."], "caution": "Some of these results are doubtful; see the notes after them.", "structure": {"cell": {"a": 7.869, "c": 8.669}, "sites": [["Pb", "8c", 0.241, 0.241, 0], ["Zr", "2a", 0, 0, 0.2853], ["Ti", "2a", 0, 0, 0.7703], ["Ti", "4b", 0, 0.5, 0.2744], ["O", "2a", 0, 0, 0.0594], ["O", "2a", 0, 0, 0.5675], ["O", "4b", 0, 0.5, 0.0734], ["O", "8d", 0.2482, 0, 0.8185], ["O", "8d", 0.2601, 0, 0.3261]], "relaxed_in": "r²SCAN", "starting_structure": "an ordered model of a disordered alloy, made by putting other elements into a structure from the Materials Project or the Crystallography Open Database and relaxing it with the learned potential PET-OMat"}, "values": {"host_band_gap_eV": 3.9, "stable_charges": null, "transition_levels": [{"charges": "0/-1", "above_valence_band_eV": null, "below_conduction_band_eV": null}]}, "ground_state": {"method": "r²SCAN", "program": "our DFT code", "energy_above_hull_meV_per_atom": 17, "magnetic_order": "none"}, "notes_on_the_results": {"notes": ["VASP then ran DD-RSH-CAM on six of the defect's structures and on the perfect cell, with the atoms held. Those are the states that were stable in r²SCAN or might become so, and the hybrid hasn't tested any other charge. The valence-band top is the perfect cell's highest level, moved by r²SCAN's step from its k-point to the true top, and the gap of 3.9 eV is DD-RSH-CAM's by our DFT code. These values leave out spin–orbit coupling, which narrows the ground state's gap by 0.02 eV. DD-RSH-CAM's share of exact exchange falls from 100% at short range to 17% at long range, which is the inverse of the crystal's electronic permittivity, and is half way between at 0.3 Å. Where a band edge is made of d levels whose shell isn't full, DD-RSH-CAM's gap can be far too wide: by 1 to 3 eV in the monoxides from MnO to NiO (Liu et al., 2020, J. Phys.: Condens. Matter 32, 015502). In our tests it is 0.7 eV too wide in TiO₂, whose shell is empty, and in LiCoO₂, whose cobalt has no moment, it is 6.5 eV where HSE06 gives 4.2.", "A charge of +4 isn't counted, since its last carriers are probably the band's own, which only so small a cell holds near the defect.", "As the Fermi level rises through the gap, the defect's charge seems to go from +4 to 0, then −1. (+4/0) isn't settled: at a charge of +1, its electron might trap itself in so polar a crystal, and no distortion that would trap it was calculated. The charge of 0 may not be stable at all, since the state at a charge of +1 may lie lower. (0/−1) isn't settled, and came out 3.47 eV above the valence-band top and 0.44 eV below the conduction-band bottom.", "Counting from the valence-band top, the study from r²SCAN's energies, in HSE06's gap of 3.3 eV, has no level in the gap.", "At a charge of 0, it has 5 O at 1.77 to 1.99 Å, where Zr had 5 O at 1.96 to 2.08 Å. At a charge of −1, with one unpaired electron and 66% of the atoms' spin on one Ti, it has 5 O at 1.79 to 1.99 Å, where Zr had 5 O at 1.96 to 2.08 Å. At a charge of +4, it has 6 O at 1.83 to 2.12 Å, where Zr had 5 O at 1.96 to 2.08 Å, and lies 0.6 Å off the site, and one O atom has moved 1.5 Å off its site.", "At a charge of −1, DD-RSH-CAM leaves a force of 1.8 eV/Å, net of any in the perfect cell, on an atom, so that state might gain up to some tenths of an eV by relaxing.", "These further numbers aren't settled. By DD-RSH-CAM's own states, at +4, +3, +2, 0, −1 and −2, (+4/0) lies 0.27 eV above the valence-band top."]}, "run_times": {"this_property": ["Our DFT code, r²SCAN DFPT permittivity and Born charges with their ground state (20 atoms, 75 k-points, 75-point k-mesh for the density and further k-points of its own for the field's response): 24 s on 16 vCPUs (AMD EPYC).", "Our DFT code, RPA@r²SCAN dielectric matrix at one q-point with its ground state (20 atoms, 2 k-points, 1,120 empty bands, 150 eV screening cutoff): 25 s on 16 vCPUs (AMD EPYC).", "Our DFT code, DD-RSH-CAM single point (20 atoms, 32 k-points): 49 s on 16 vCPUs (AMD EPYC).", "Our DFT code, r²SCAN single point (20 atoms, 32 k-points): 10 s on 4 vCPUs (AMD EPYC).", "Our DFT code, HSE06 single point (20 atoms, 32 k-points): 41 s on 16 vCPUs (AMD EPYC).", "Our DFT code, r²SCAN single point with band energies (20 atoms, 4×4×4 k-mesh, bands at 4 k-points): 15 s on 4 vCPUs (AMD EPYC).", "Our DFT code, r²SCAN DFPT Γ-point phonons, permittivity and Born charges with their ground state (20 atoms, 75 k-points, 75-point k-mesh for the density and further k-points of its own for the field's response): 69 s on 16 vCPUs (AMD EPYC).", "Our DFT code, r²SCAN DFPT Γ-point phonons with their ground state (20 atoms, 6×6×6 k-mesh): 2.3 min on 16 vCPUs (AMD EPYC).", "pydefect, finite-size charge corrections, 32 runs: 2 to 6 s each on 4 vCPUs, summing to 93 s.", "Its runs, timed or not, include those on the perfect crystal, and the semilocal search for the defect's structures."]}}